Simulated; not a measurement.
{"formula": "Y3FeGa3Ge2", "space_group": "P-62m", "property": "surface energy and work function", "of": {"face": "(1 1 -2 0)", "terminations": ["Ga, with 2 Y at 0.16 Å beneath it as cut", "2 Ga, with FeGe2 at 0.79 Å beneath it as cut"]}, "method": {"name": "r²SCAN on a slab", "program": "dft", "known_error": "In our r²SCAN tests on four faces of Fe and Ni, work functions were 0.25 to 1.0 eV too low, and Fe's mean surface energy matched measurement; other magnets' are untested."}, "notes": ["The slab was started in the crystal's magnetic order, and no other was tried at the face.", "The surface stress is rough: in our test on one face of a metal, it went from 0.8 to 1.9 N/m with the mesh and the thickness.", "The moments are sizes, for each element's outermost atoms, however deep those lie. Each is within a sphere whose radius is about 0.4 of its atom's shortest bond, so a change in that bond at the face changes the value by that alone.", "The slab's two sides differ, so its energy and stress are their means, and any pair of numbers is in the order of the terminations.", "The slab is bare and stoichiometric. A learned potential (PET-OMat) chose its cut and starting positions, from which r²SCAN relaxed it, with its middle held. A reconstruction may have been missed, and no other thickness was tried.", "The remaining notes are on the crystal's structure and ground state.", "r²SCAN puts the magnetic metals Cr, Fe and Co too low in energy beside many of their compounds, so one that has been made can seem unstable, most of all where that element is among its competing phases.", "r²SCAN can give a metal moments that are too large, or that the real one lacks, and can choose the wrong order."], "caution": "Some of these results are doubtful; see the notes after them.", "values": {"mean_surface_energy_J_per_m2": 1.17, "work_function_eV": [2.79, 4.36], "mean_tensile_surface_stress_averaged_over_directions_N_per_m": 0.5, "outer_atoms_move_out_from_slab_middle_A": [{"Ga": -0.11}, {"Ga": -0.26}], "moment_within_spheres_of_topmost_atoms_μB": [{"Fe": 1.78}, {"Fe": 2.74}], "their_moment_within_spheres_in_the_crystal_μB": [{"Fe": 2.14}, {"Fe": 2.14}]}, "structure": {"cell": {"a": 6.99, "c": 4.133}, "sites": [["Y", "3f", 0.4054, 0, 0], ["Fe", "1a", 0, 0, 0], ["Ga", "3g", 0.7743, 0, 0.5], ["Ge", "2d", "1/3", "2/3", 0.5]], "relaxed_in": "r²SCAN", "starting_structure": "a calculated one from the Alexandria database", "slab": {"atoms": 54, "thickness_A": 10.5, "surface_cell": {"a": 8.27, "b": 12.11, "gamma": 90.0}}}, "ground_state": {"method": "r²SCAN", "program": "dft", "energy_above_hull_meV_per_atom": 60, "magnetic_order": "antiferromagnetic"}, "notes_on_the_results": {"notes": ["Those differ slightly, which adds to the error of any difference between the runs, and can by itself fail a check.", "The cut breaks 20.0 Y–Ga (3.21 to 3.30 Å), 8.0 Ga–Ge (2.78 Å), 8.0 Y–Ge (2.96 Å), 8.0 Y–Y (3.68 Å) and 2.0 Y–Fe (2.83 Å) bonds per nm², for the two new faces together.", "The remaining notes are on the crystal's structure and ground state.", "Against the structure on which the magnetic orders were first compared, the lowest one's relaxation shifts atoms by up to 0.04 Å."]}, "run_times": {"this_property": ["The learned potential PET-OMat, first guess at the structure, which DFT may not use (18 atoms): 10 s on 4 vCPUs (AMD EPYC).", "The learned potential PET-OMat, screening and relaxations of candidate slabs, 4 runs: from 26 s (at most 96 atoms, 1 face) to 1.8 min (at most 155 atoms, 4 faces) on 16 vCPUs, summing to 4.1 min.", "r²SCAN relaxation in a fixed cell, 3 runs (spin-polarised, cell with vacuum): from 89 s (36 atoms, 30 k-points, 6 steps) to 4.0 min (36 atoms, 36 k-points, 7 steps) on 16 vCPUs (Intel Xeon), summing to 8.6 min.", "r²SCAN single point, 5 runs (spin-polarised): from 2.0 min (36 atoms, 56 k-points, cell with vacuum) to 5.8 min (54 atoms, 35 k-points, cell with vacuum) on 16 vCPUs (Intel Xeon), summing to 22 min.", "r²SCAN single point (18 atoms, 8×8×8 k-mesh, spin-polarised): 1.7 min on 16 vCPUs (Intel Xeon).", "Together these used 9.7 vCPU-hours.", "These runs were for 3 cuts of its faces together."]}}